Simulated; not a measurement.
{"formula": "La2AuZn7", "space_group": "P-4m2", "property": "Mössbauer parameters", "of": {"nucleus": "197Au"}, "method": {"name": "r²SCAN", "program": "dft", "known_error": "Those of linear gold(I) were 11 to 38% too small, and those of square-planar gold(III) up to 1.9 mm/s off, most of all where the measured one is near zero."}, "notes": ["Spin–orbit coupling is left out, which can move the gradients at and beside Au. In our tests it moved some heavy elements' by next to nothing, and Bi's in Bi₂Se₃ by over half.", "The line was fitted to shifts from −1.47 to +2.45 mm/s, so one outside that range may be further off."], "caution": "Some of these results are doubtful; see the notes after them.", "values": {"sites": {"Au": {"isomer_shift_mm_per_s": null, "quadrupole_splitting_mm_per_s": 0.21}}}, "structure": {"cell": {"a": 4.39, "c": 10.209}, "sites": [["La", "2g", 0, 0.5, 0.2522], ["Au", "1a", 0, 0, 0], ["Zn", "1b", 0.5, 0.5, 0], ["Zn", "1c", 0.5, 0.5, 0.5], ["Zn", "1d", 0, 0, 0.5], ["Zn", "2g", 0, 0.5, 0.6251], ["Zn", "2g", 0, 0.5, 0.8659]], "relaxed_in": "r²SCAN", "starting_structure": "a calculated one from the Alexandria database"}, "ground_state": {"method": "r²SCAN", "program": "dft", "energy_above_hull_meV_per_atom": 33, "magnetic_order": "none"}, "notes_on_the_results": {"notes": ["The parameters are for atoms at rest. Velocities are for the γ ray of 77.3 keV. The splitting has the sign of eQVzz, for the ground level's tabulated quadrupole moment Q of +547 mb (Stone, IAEA, INDC(NDS)-0833, 2021).", "At Au the isomer shift comes out as +4.36 mm/s.", "At Au, a coarser mesh of k-points changes the quadrupole splitting by 0.07 mm/s.", "So its gradient, in 10²¹ V/m², isn't given as a value: Vzz = +1.96 along c and η = 0.", "By Löwdin's projections in the DFT code, Au's d orbitals hold 9.72 electrons, and dxy + dx²−y² − (dxz + dyz)/2 − dz² is +0.02, with z along the axis of Vzz. These counts move charge from anions to cations, so they compare only between sites with like neighbours, and to about 0.03 electron. A positive imbalance makes Vzz more positive, but uneven p orbitals, which aren't counted, often outweigh it.", "The isomer shift is against a source in Pt, from the density at the nucleus by a straight line that is fitted to the measured shifts of 12 sites. It misses those by nearly a fifth of their range, so the shift isn't given as a value."]}, "run_times": {"this_property": ["r²SCAN single point with electric field gradients (10 atoms, 2,028 k-points): 70 s on 4 vCPUs (Intel Xeon).", "r²SCAN single point with electric field gradients on a coarser k-mesh as a check (10 atoms, 968 k-points): 77 s on 4 vCPUs (Intel Xeon).", "r²SCAN single point (10 atoms, 432 k-points): 40 s on 4 vCPUs (AMD EPYC).", "Together these used 12 vCPU-minutes."]}}